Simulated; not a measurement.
{"formula": "C3H7NS", "space_group": "P2_12_12_1", "property": "band gap", "method": {"name": "HSE06, without phonons or spin–orbit coupling, but for the values that name the coupling", "program": "dft", "known_error": ""}, "notes": ["HSE06's band edges were sought on its k-mesh, at points where the ground state's bands lie at or near their edges, and where its own levels pointed to a narrower gap. So a place that symmetry doesn't fix is usually taken from those bands, and is only rough.", "Coordinates of k are in the reciprocal axes of the conventional cell."], "structure": {"cell": {"a": 4.698, "b": 5.878, "c": 16.627}, "sites": [["C", "4a", 0.1416, 0.2269, 0.4128], ["C", "4a", 0.1586, 0.6498, 0.2049], ["C", "4a", 0.1731, 0.402, 0.0869], ["H", "4a", -0.0269, 0.653, 0.2447], ["H", "4a", 0.0605, 0.4009, 0.4169], ["H", "4a", 0.0801, 0.3779, 0.0272], ["H", "4a", 0.191, 0.1616, 0.4726], ["H", "4a", 0.1653, 0.7727, 0.8763], ["H", "4a", 0.1839, 0.4697, 0.7274], ["H", "4a", 0.2491, 0.8209, 0.2028], ["N", "4a", 0.0718, 0.5825, 0.1246], ["S", "4a", 0.0807, 0.7807, 0.6197]], "relaxed_in": "r²SCAN+rVV10", "starting_structure": "a measured one from the Crystallography Open Database"}, "values": {"band_gap_eV": 3.8, "gap_type": "indirect, but nearly direct", "valence_top_at": "Γ", "conduction_bottom_at": "near k = (0, 0.4, 0)", "least_direct_gap_eV": 3.83, "least_direct_gap_at": "near k = (0, 0.37, 0)", "band_gap_with_spin_orbit_eV": 3.8}, "ground_state": {"method": "r²SCAN+rVV10", "program": "dft", "energy_above_hull_meV_per_atom": 141, "band_gap_eV": 2.89, "magnetic_order": "none"}, "notes_on_the_results": {"notes": ["Spin–orbit coupling doesn't change the gap in r²SCAN on this structure, and so is taken not to change HSE06's."]}, "run_times": {"this_property": ["HSE06 single point with band energies (48 atoms, 30 k-points, bands at 8 k-points): 50 s on 32 vCPUs (Intel Xeon).", "r²SCAN single point (48 atoms, 24 k-points): 21 s on 4 vCPUs (Intel Xeon).", "r²SCAN single point (48 atoms, 100 k-points): 34 s on 16 vCPUs (Intel Xeon).", "r²SCAN single point with band energies, 3 runs (48 atoms, 24 k-points): from 7 s (bands at 22 k-points) to 10 s (bands at 45 k-points) on 16 vCPUs (AMD EPYC), summing to 24 s.", "r²SCAN+SOC single point with band energies (48 atoms, 24 k-points, with a search for the band edges over many further k-points): 68 s on 16 vCPUs (AMD EPYC).", "Together these used 62 vCPU-minutes.", "Of these, the runs added for a study of the band edges with spin–orbit coupling (methods run: r²SCAN, r²SCAN+SOC) used 35 vCPU-minutes.", "A calculation may also rest on runs that weren't added for it."]}}